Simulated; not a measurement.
{"case": "O in place of N at the interface of In₀.₂₅Ga₀.₇₅N on GaN(0001)", "method": "The results below are calculated by density functional theory, and not measured. Each follows the name of its functional. The learned potential PET-MAD relaxed 95 starting structures. From its lowest and displacements of the best, r²SCAN in our DFT code (PAW, 500 eV, Gaussian smearing of 0.1 eV) relaxed 21 to 0.02 eV/Å on a shifted 4×4 k-mesh, and gave the listed sites' values on 10×10. The cell keeps the clean superlattice's size. HSE06, also in our DFT code, ran on the whole cell at r²SCAN's structures. Its value is its difference from r²SCAN on 4×4, added to r²SCAN's. Taking that on 3×3 instead moves the energies and shifts that are given by up to 0.01 eV. Band edges are the bulk crystal's in the same functional, placed in the cell by the potential at its atoms. For the lower density, only each region's lowest site, and any undistorted rival of a distorted one, were relaxed again by r²SCAN in a wider cell, with spin where they had it and values on 5×5. The meshes leave a change of under about 0.03 eV between the densities unresolved. A site has spin only where a moment is given. Nothing has spin–orbit coupling.", "check_against_measurements": "Eight partition energies, of B, P and As between Si or Ge and SiGe and of Be and Zn at junctions on GaAs and InP, were compared with values worked out from measured concentrations, after scaling to the measured alloy where that differed. r²SCAN had the preferred side right in all eight and missed them by 0.05 eV (root mean square), and HSE06 by 0.07 eV, against 0.12 eV for guessing no preference. Arsenic was tested only against Ge, and the values on Si are means over two ordered alloys, of which that with 25% Ge gave P no preference. No measurement tested the segregation energies to the interface itself, the shifts, the offsets, any interstitial, any other dopant or host, or any other sort of junction.", "numerical_checks": "In 13 cases at such junctions, r²SCAN single points in VASP came within 0.02 eV of our DFT code's for one segregation energy each and any shift, and a finer k-mesh moved those by up to 0.02 eV. A longer search found no lower site for that energy. In eight more, with Li, Na, Cu, Br, Tl, Pb, Sc and Cd, r²SCAN in VASP came within 0.03 eV.", "limits": "This is one ordered interface at 0 K, with one dopant atom in each cell. It has no steps, dislocations, vacancies, clusters or second phases, which can dominate a real sample, and nothing tests whether so much of the dopant would dissolve.", "interface": "Calculated figures here are r²SCAN's, unless another method is named. The cell is a coherent (0001) superlattice of 23 Å of GaN and 24 Å of In₀.₂₅Ga₀.₇₅N, in the wurtzite structure, at r²SCAN's lattice constant of GaN (a = 3.183 Å). The In₀.₂₅Ga₀.₇₅N is compressed by 2.8% in the plane. The In₀.₂₅Ga₀.₇₅N is an ordered stand-in for the random alloy, in which every N has one In and three Ga neighbours. The two interfaces have opposite polarisation charges, and the doped one, in the cell's middle, has the In₀.₂₅Ga₀.₇₅N on the Ga-polar face. In the clean cell no carriers screen those charges, so an electron's energy changes by +0.24 eV/nm upwards through the GaN and by −0.24 through the In₀.₂₅Ga₀.₇₅N. These fields depend on the layers' thicknesses, and a dopant's carriers can screen them. The atoms and the period were relaxed in r²SCAN from the ideal lattice's sites. No intermixed or stepped interface was tried, and there are no dislocations.", "definitions": "The segregation energy is that of the cell with O on the lowest site found at the interface, less that with it on the lowest found in one side's interior, both in place of N. It is negative where the dopant prefers the interface, which reaches from about 4.4 Å under the boundary to 2.7 Å over it. The boundary is the height at which GaN, below, meets In₀.₂₅Ga₀.₇₅N. The energies in sites count from that lowest site at the interface. Every cell is neutral and has one dopant, so in an interior too the dopants form a sheet. Its carriers can pass to the other side, 1 to 2 nm away, so that reference isn't a bulk crystal's at a set Fermi level. The shift is the rise that the dopant gives to the bands of In₀.₂₅Ga₀.₇₅N against those of GaN, from the electrostatic potential at each side's deep atoms, followed along its slope to the boundary. Only one of the cell's two interfaces is doped. An offset is the edge of In₀.₂₅Ga₀.₇₅N less that of GaN. It wasn't tried in place of Ga or In or as an interstitial, where it may lie lower.", "warnings": ["Some of these results are doubtful; see the notes after them."], "dopant_density_in_1e14_per_cm2": 2.85, "segregation_energy_eV": {"from the interior of GaN": {"r2SCAN": -0.49, "HSE06": -0.47}, "from the interior of In₀.₂₅Ga₀.₇₅N": {"r2SCAN": 0.01, "HSE06": 0.03}}, "band_offset_shift_eV": {"r2SCAN": null, "HSE06": null}, "lowest_site_at_the_interface": {"relaxed_in": "r2SCAN", "place": "the first atomic layer of In₀.₂₅Ga₀.₇₅N", "sort": "in place of N", "height_over_the_boundary_A": 0.9, "neighbours": "3 Ga at 1.98 to 1.99 Å and 1 In at 2.15 Å", "replaces_atom": 73}, "partition_energy_eV": {"inside In₀.₂₅Ga₀.₇₅N less inside GaN": {"r2SCAN": -0.5, "HSE06": -0.5}}, "band_offsets_eV": {"r2SCAN": {"clean": {"valence": 0.21, "conduction": -0.57}}, "HSE06": {"clean": {"valence": 0.21, "conduction": -0.6}}}, "at_a_lower_density_in_r2SCAN": {"dopant_density_in_1e14_per_cm2": 0.95, "segregation_energy_eV": {"from the interior of GaN": -0.51, "from the interior of In₀.₂₅Ga₀.₇₅N": -0.07}, "band_offset_shift_eV": null, "neighbours_at_the_interface": "3 Ga at 1.99 to 2.01 Å and 1 In at 2.15 Å"}, "sites": [{"relaxed_in": "r2SCAN", "place": "the interior of GaN", "sort": "in place of N", "height_over_the_boundary_A": -12.0, "neighbours": "4 Ga at 2.01 to 2.04 Å", "replaces_atom": 33, "counts_as_the_interface": false, "energy_eV": {"r2SCAN": 0.49, "HSE06": 0.47}}, {"relaxed_in": "r2SCAN", "place": "the sixth atomic layer of GaN", "sort": "in place of N", "height_over_the_boundary_A": -6.8, "neighbours": "4 Ga at 2.01 to 2.03 Å", "replaces_atom": 49, "counts_as_the_interface": false, "energy_eV": {"r2SCAN": 0.45}}, {"relaxed_in": "r2SCAN", "place": "the fourth atomic layer of GaN", "sort": "in place of N", "height_over_the_boundary_A": -4.2, "neighbours": "4 Ga at 2.01 to 2.03 Å", "replaces_atom": 59, "counts_as_the_interface": true, "energy_eV": {"r2SCAN": 0.41}, "band_offset_shift_eV": {"r2SCAN": null}}, {"relaxed_in": "r2SCAN", "place": "the second atomic layer of GaN", "sort": "in place of N", "height_over_the_boundary_A": -1.6, "neighbours": "4 Ga at 2.01 to 2.03 Å", "replaces_atom": 65, "counts_as_the_interface": true, "energy_eV": {"r2SCAN": 0.32}, "band_offset_shift_eV": {"r2SCAN": null}}, {"relaxed_in": "r2SCAN", "place": "the second atomic layer of GaN", "sort": "in place of N", "height_over_the_boundary_A": -1.6, "neighbours": "4 Ga at 2.02 to 2.04 Å", "replaces_atom": 67, "counts_as_the_interface": true, "energy_eV": {"r2SCAN": 0.34}, "band_offset_shift_eV": {"r2SCAN": null}}, {"relaxed_in": "r2SCAN", "place": "the first atomic layer of In₀.₂₅Ga₀.₇₅N", "sort": "in place of N", "height_over_the_boundary_A": 0.9, "neighbours": "3 Ga at 1.98 to 1.99 Å and 1 In at 2.15 Å", "replaces_atom": 73, "counts_as_the_interface": true, "energy_eV": {"r2SCAN": 0.0, "HSE06": 0.0}, "band_offset_shift_eV": {"r2SCAN": null, "HSE06": null}}, {"relaxed_in": "r2SCAN", "place": "the first atomic layer of In₀.₂₅Ga₀.₇₅N", "sort": "in place of N", "height_over_the_boundary_A": 1.0, "neighbours": "4 Ga at 2.03 to 2.06 Å", "replaces_atom": 75, "counts_as_the_interface": true, "energy_eV": {"r2SCAN": 0.27}, "band_offset_shift_eV": {"r2SCAN": null}}, {"relaxed_in": "r2SCAN", "place": "the interior of In₀.₂₅Ga₀.₇₅N", "sort": "in place of N", "height_over_the_boundary_A": 11.7, "neighbours": "3 Ga at 1.98 to 2.02 Å and 1 In at 2.15 Å", "replaces_atom": 105, "counts_as_the_interface": false, "energy_eV": {"r2SCAN": -0.01, "HSE06": -0.03}}, {"relaxed_in": "r2SCAN", "place": "the interior of In₀.₂₅Ga₀.₇₅N", "sort": "in place of N", "height_over_the_boundary_A": 12.0, "neighbours": "3 Ga at 2.00 Å and 1 In at 2.25 Å", "replaces_atom": 107, "counts_as_the_interface": false, "energy_eV": {"r2SCAN": 0.11}}], "change_in_an_electrons_potential_energy": {"about": "In r²SCAN, with the dopant on that lowest site: the median over the other atoms in slices of 4 Å, against the deep atoms of GaN.", "height_over_the_boundary_A": [-22, -18, -14, -10, -6, -2, 2, 6, 10, 14, 18, 22], "eV": [0.4, 0.28, 0.13, -0.06, -0.31, -0.65, -0.75, -0.1, 0.14, 0.37, 0.44, 0.46]}, "why_null": ["For r²SCAN's shift, HSE06's shift, the lower density's shift and a shift in sites: the doped cell has a partly filled band or bent bands, so that the shift depends on where it's read."], "structures": {"about": "Cartesian positions in Å, both relaxed in r²SCAN. The doped one has the lowest site at the interface, and began from PET-MAD's relaxed structure. Atoms count from 1.", "cell": [[6.3656, 0.0, 0.0], [-3.1828, 5.5127, 0.0], [0.0, 0.0, 47.6252]], "boundary_z": 23.07, "clean": ["N 0.000 1.827 0.677", "N -1.602 4.600 0.676", "N 3.183 1.838 0.812", "N 1.601 4.600 0.677", "Ga 1.579 0.912 1.369", "Ga 4.786 0.912 1.369", "Ga 0.000 3.675 1.312", "Ga 3.182 3.690 1.369", "N 1.584 0.915 3.312", "N 4.781 0.915 3.312", "N 0.000 3.676 3.276", "N 3.182 3.684 3.312", "Ga 0.000 1.843 3.950", "Ga -1.588 4.592 3.950", "Ga 3.183 1.838 3.939", "Ga 1.587 4.592 3.950", "N 0.000 1.841 5.897", "N -1.589 4.593 5.897", "N 3.182 1.838 5.890", "N 1.588 4.593 5.897", "Ga 1.592 0.920 6.538", "Ga 4.773 0.920 6.538", "Ga -0.001 3.676 6.546", "Ga 3.182 3.675 6.538", "N 1.591 0.919 8.487", "N 4.774 0.919 8.487", "N -0.001 3.676 8.492", "N 3.182 3.676 8.487", "Ga 0.000 1.838 9.133", "Ga -1.593 4.595 9.133", "Ga 3.182 1.838 9.132", "Ga 1.591 4.595 9.133", "N -0.001 1.838 11.081", "N -1.592 4.595 11.081", "N 3.182 1.838 11.080", "N 1.591 4.595 11.081", "Ga 1.591 0.919 11.726", "Ga 4.773 0.919 11.726", "Ga -0.001 3.676 11.726", "Ga 3.182 3.675 11.726", "N 1.591 0.919 13.674", "N 4.773 0.919 13.674", "N -0.001 3.676 13.675", "N 3.182 3.675 13.674", "Ga -0.001 1.837 14.319", "Ga -1.593 4.595 14.319", "Ga 3.182 1.838 14.320", "Ga 1.591 4.595 14.319", "N -0.002 1.837 16.267", "N -1.594 4.595 16.267", "N 3.181 1.838 16.268", "N 1.591 4.595 16.267", "Ga 1.590 0.919 16.914", "Ga 4.772 0.919 16.914", "Ga -0.002 3.676 16.907", "Ga 3.181 3.675 16.914", "N 1.590 0.919 18.863", "N 4.772 0.919 18.864", "N -0.002 3.675 18.853", "N 3.181 3.675 18.863", "Ga -0.002 1.843 19.503", "Ga -1.589 4.592 19.503", "Ga 3.181 1.838 19.513", "Ga 1.585 4.592 19.504", "N -0.002 1.847 21.450", "N -1.586 4.589 21.450", "N 3.181 1.838 21.468", "N 1.581 4.589 21.450", "Ga 1.579 0.913 22.090", "Ga 4.782 0.913 22.090", "Ga -0.002 3.675 22.125", "Ga 3.181 3.687 22.090", "N 1.507 0.871 24.020", "N 4.854 0.871 24.020", "N -0.002 3.675 24.101", "N 3.180 3.769 24.020", "Ga -0.002 1.816 24.722", "Ga -1.612 4.604 24.722", "In 3.181 1.837 24.815", "Ga 1.608 4.604 24.722", "N -0.002 1.739 26.676", "N -1.678 4.642 26.676", "N 3.181 1.837 26.949", "N 1.674 4.642 26.676", "Ga 1.552 0.896 27.436", "Ga 4.810 0.896 27.436", "In -0.002 3.674 27.480", "Ga 3.181 3.719 27.436", "N 1.494 0.863 29.384", "N 4.869 0.863 29.384", "N -0.001 3.674 29.625", "N 3.182 3.785 29.384", "Ga -0.001 1.798 30.142", "Ga -1.627 4.613 30.142", "In 3.182 1.837 30.155", "Ga 1.625 4.613 30.143", "N -0.001 1.730 32.087", "N -1.685 4.647 32.087", "N 3.182 1.837 32.310", "N 1.684 4.647 32.087", "Ga 1.559 0.900 32.838", "Ga 4.805 0.900 32.838", "In -0.001 3.675 32.864", "Ga 3.182 3.711 32.838", "N 1.499 0.866 34.784", "N 4.866 0.866 34.784", "N 0.000 3.675 35.015", "N 3.182 3.782 34.784", "Ga 0.000 1.800 35.537", "Ga -1.625 4.613 35.536", "In 3.183 1.838 35.562", "Ga 1.624 4.613 35.536", "N 0.000 1.731 37.482", "N -1.685 4.648 37.482", "N 3.183 1.838 37.712", "N 1.684 4.648 37.482", "Ga 1.559 0.901 38.235", "Ga 4.806 0.901 38.235", "In 0.000 3.676 38.259", "Ga 3.182 3.713 38.235", "N 1.500 0.867 40.180", "N 4.865 0.867 40.180", "N 0.000 3.676 40.410", "N 3.183 3.781 40.180", "Ga 0.000 1.800 40.930", "Ga -1.625 4.614 40.930", "In 3.183 1.839 40.966", "Ga 1.625 4.614 40.930", "N 0.000 1.730 42.874", "N -1.685 4.649 42.874", "N 3.183 1.838 43.121", "N 1.685 4.649 42.874", "Ga 1.553 0.898 43.634", "Ga 4.812 0.898 43.634", "In 0.000 3.676 43.645", "Ga 3.183 3.720 43.634", "N 1.487 0.859 45.581", "N 4.878 0.859 45.581", "N 0.000 3.676 45.788", "N 3.183 3.797 45.581", "Ga 0.000 1.813 46.339", "Ga -1.613 4.607 46.339", "In 3.183 1.838 46.310", "Ga 1.613 4.607 46.339"], "doped": ["N 0.008 1.837 0.704", "N -1.593 4.610 0.704", "N 3.191 1.848 0.839", "N 1.610 4.610 0.704", "Ga 1.587 0.923 1.388", "Ga 4.794 0.922 1.388", "Ga 0.008 3.686 1.330", "Ga 3.191 3.700 1.388", "N 1.592 0.926 3.337", "N 4.789 0.925 3.337", "N 0.007 3.686 3.300", "N 3.190 3.694 3.337", "Ga 0.007 1.853 3.964", "Ga -1.580 4.602 3.964", "Ga 3.190 1.848 3.952", "Ga 1.594 4.602 3.964", "N 0.007 1.851 5.918", "N -1.582 4.603 5.918", "N 3.190 1.848 5.911", "N 1.596 4.603 5.918", "Ga 1.599 0.930 6.546", "Ga 4.780 0.930 6.546", "Ga 0.007 3.686 6.554", "Ga 3.190 3.685 6.546", "N 1.598 0.929 8.503", "N 4.780 0.929 8.503", "N 0.006 3.685 8.508", "N 3.189 3.685 8.503", "Ga 0.006 1.847 9.135", "Ga -1.586 4.605 9.135", "Ga 3.189 1.848 9.134", "Ga 1.598 4.605 9.135", "N 0.005 1.847 11.092", "N -1.586 4.604 11.092", "N 3.188 1.848 11.092", "N 1.597 4.604 11.093", "Ga 1.597 0.929 11.721", "Ga 4.779 0.929 11.721", "Ga 0.005 3.685 11.721", "Ga 3.188 3.685 11.721", "N 1.596 0.929 13.680", "N 4.778 0.929 13.680", "N 0.004 3.685 13.681", "N 3.187 3.685 13.680", "Ga 0.005 1.847 14.308", "Ga -1.587 4.604 14.308", "Ga 3.187 1.847 14.308", "Ga 1.596 4.604 14.306", "N 0.004 1.846 16.269", "N -1.589 4.604 16.269", "N 3.186 1.847 16.270", "N 1.596 4.604 16.267", "Ga 1.595 0.928 16.897", "Ga 4.777 0.928 16.894", "Ga 0.004 3.685 16.888", "Ga 3.186 3.684 16.894", "N 1.594 0.928 18.867", "N 4.775 0.928 18.858", "N 0.004 3.685 18.847", "N 3.185 3.683 18.858", "Ga -0.003 1.854 19.474", "Ga -1.585 4.595 19.474", "Ga 3.189 1.849 19.486", "Ga 1.591 4.601 19.482", "N -0.003 1.858 21.444", "N -1.581 4.591 21.444", "N 3.186 1.846 21.470", "N 1.588 4.599 21.440", "Ga 1.580 0.919 21.982", "Ga 4.787 0.916 22.078", "Ga 0.010 3.688 22.105", "Ga 3.181 3.698 22.078", "O 1.479 0.861 23.971", "N 4.863 0.881 24.013", "N 0.016 3.691 24.085", "N 3.189 3.781 24.013", "Ga -0.040 1.859 24.754", "Ga -1.599 4.558 24.754", "In 3.187 1.847 24.836", "Ga 1.621 4.617 24.752", "N 0.016 1.753 26.668", "N -1.664 4.660 26.668", "N 3.193 1.851 26.949", "N 1.685 4.656 26.683", "Ga 1.568 0.912 27.465", "Ga 4.824 0.907 27.468", "In 0.012 3.689 27.518", "Ga 3.191 3.734 27.467", "N 1.507 0.877 29.390", "N 4.881 0.878 29.394", "N 0.013 3.689 29.639", "N 3.195 3.799 29.394", "Ga 0.012 1.811 30.174", "Ga -1.615 4.628 30.174", "In 3.194 1.851 30.193", "Ga 1.639 4.628 30.175", "N 0.013 1.744 32.102", "N -1.672 4.661 32.102", "N 3.195 1.851 32.328", "N 1.696 4.661 32.103", "Ga 1.571 0.914 32.870", "Ga 4.819 0.913 32.870", "In 0.012 3.688 32.900", "Ga 3.195 3.726 32.870", "N 1.511 0.879 34.803", "N 4.878 0.879 34.803", "N 0.012 3.688 35.037", "N 3.195 3.795 34.803", "Ga 0.012 1.812 35.568", "Ga -1.613 4.626 35.568", "In 3.195 1.851 35.597", "Ga 1.637 4.626 35.568", "N 0.012 1.743 37.505", "N -1.673 4.660 37.504", "N 3.195 1.850 37.736", "N 1.696 4.660 37.504", "Ga 1.571 0.912 38.265", "Ga 4.818 0.912 38.265", "In 0.011 3.687 38.292", "Ga 3.194 3.725 38.265", "N 1.511 0.878 40.205", "N 4.876 0.878 40.205", "N 0.011 3.687 40.437", "N 3.194 3.792 40.205", "Ga 0.011 1.811 40.959", "Ga -1.614 4.625 40.959", "In 3.193 1.849 40.996", "Ga 1.636 4.625 40.959", "N 0.010 1.740 42.901", "N -1.675 4.659 42.901", "N 3.193 1.849 43.150", "N 1.696 4.659 42.901", "Ga 1.563 0.908 43.661", "Ga 4.822 0.908 43.661", "In 0.010 3.686 43.672", "Ga 3.193 3.730 43.661", "N 1.495 0.869 45.609", "N 4.888 0.869 45.609", "N 0.009 3.686 45.816", "N 3.192 3.807 45.609", "Ga 0.009 1.824 46.362", "Ga -1.604 4.617 46.362", "In 3.192 1.849 46.332", "Ga 1.622 4.617 46.362"]}, "notes_on_the_results": {"warnings": ["The clean cell has a built-in field, so its band edges are followed to the boundary, and in r²SCAN its offsets change by 0.05 eV for each Å by which that is placed differently.", "The cell's built-in field acts on any carriers that the dopant frees, so its values depend on the layers' thickness."]}, "run_times": ["r²SCAN relaxation in our DFT code, 22 runs (144 atoms): 91 to 458 s each on 16 vCPUs (AMD EPYC, Intel Xeon).", "search of the dopant's sites with the learned potential PET-MAD (144 atoms): 166 s on 16 vCPUs (AMD EPYC).", "r²SCAN single point in our DFT code, 18 runs (144 atoms): 53 to 634 s each on 16 vCPUs (AMD EPYC).", "r²SCAN single point in our DFT code, 9 runs (144 atoms): 256 to 421 s each on 32 vCPUs (AMD EPYC).", "HSE06 single point in our DFT code, 8 runs (144 atoms): 105 to 223 s each on 32 vCPUs (AMD EPYC).", "HSE06 single point in our DFT code, 3 runs (144 atoms): 4,399 to 5,599 s each on 60 vCPUs (Intel Xeon).", "r²SCAN relaxation in our DFT code, 4 runs (432 atoms): 257 to 824 s each on 32 vCPUs (AMD EPYC).", "r²SCAN single point in our DFT code, 4 runs (432 atoms): 497 to 1,547 s each on 60 vCPUs (AMD EPYC, Intel Xeon).", "r²SCAN band edges of a bulk crystal in our DFT code, 4 runs (4 to 16 atoms): 6 to 20 s each on 16 vCPUs (AMD EPYC).", "HSE06 band edges of a bulk crystal in our DFT code, 2 runs (4 to 16 atoms): 10 to 43 s each on 16 vCPUs (AMD EPYC)."]}